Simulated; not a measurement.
{"formula": "YPdGa", "space_group": "Pnma", "property": "plasma frequency and Fermi velocity", "method": {"name": "r²SCAN", "program": "The DFT code and BoltzTraP2 26.3.1", "known_error": "In our tests on 28 metals, its plasma frequencies missed the measured ones by 13% in the median and were mostly too high, most of all in the magnets Fe and FeSn, at 1.7 and 2.6 times the measured."}, "notes": ["BoltzTraP2 interpolated the bands from 2700 irreducible k-points. The sums over the Fermi surface are at 300 K, without spin–orbit coupling. The plasma frequency is Drude's, unscreened. All electrons are taken to have one mean free path λ, which isn't calculated. Correlations that make electrons heavier are left out."], "caution": "The crystal's structure or ground state is in some doubt; see the notes after the results.", "structure": {"cell": {"a": 6.985, "b": 4.459, "c": 7.551}, "sites": [["Y", "4c", 0.0147, 0.25, 0.202], ["Pd", "4c", 0.2889, 0.25, 0.9086], ["Ga", "4c", 0.1829, 0.25, 0.5797]], "relaxed_in": "r²SCAN", "starting_structure": "a calculated one from the Materials Project"}, "values": {"plasma_frequency_eV": 3.78, "rms_fermi_velocity_1e5_m_per_s": 4.42, "resistivity_times_mean_free_path_1e-16_ohm_m2": 16.0, "lowest_plasma_frequency_eV": 3.08, "highest_plasma_frequency_eV": 4.12, "resistivity_times_mean_free_path_along_best_axis_1e-16_ohm_m2": 13.4, "resistivity_times_mean_free_path_along_worst_axis_1e-16_ohm_m2": 25.0}, "ground_state": {"method": "r²SCAN", "program": "dft", "energy_above_hull_meV_per_atom": 0, "magnetic_order": "none"}, "notes_on_the_results": {"notes": ["The plasma frequency is 4.12 eV along b, 4.06 along a and 3.08 along c, with a root mean square of 3.78.", "The resistivity times λ is 13.4 × 10⁻¹⁶ Ω m² along a, 13.7 along b and 25.0 along c, with a harmonic mean of 16.0.", "The remaining notes are on the crystal's structure and ground state.", "Learned potentials relaxed some other structures of this formula and put them higher, and DFT didn't calculate them, so one may still be lower."]}, "run_times": {"this_property": ["r²SCAN single point with band energies, 9 runs (12 atoms, 180 k-points): from 7 s (bands at 69 k-points) to 56 s (bands at 900 k-points) on 16 vCPUs, summing to 4.9 min.", "r²SCAN single point with band energies, 2 runs (12 atoms, 180 k-points): 5 s (bands at 320 k-points) and 6 s (bands at 396 k-points) on one H100 GPU.", "BoltzTraP2, band interpolation and Boltzmann transport, 5 runs (12 atoms): from 3 s (8 bands, 69 irreducible k-points) to 52 s (10 bands, 2,700 irreducible k-points) on 4 vCPUs (AMD EPYC), summing to 70 s.", "Together these used 83 vCPU-minutes and 11 s of an H100."]}}